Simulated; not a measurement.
{"property": "adsorption energy", "adsorbate": "Al(NMe2)3", "adsorbate_name": "tris(dimethylamido)aluminium", "adsorbate_formula": "C6H18AlN3", "surface": "bare monoclinic HfO₂(-111)", "series": ["Adsorption of compounds of Al on bare monoclinic HfO₂(-111), changing the ligands", "Adsorption of Al(NMe2)3 on bare oxides, changing the oxide", "Adsorption of Al(NMe2)3 on monoclinic HfO₂(-111), changing how the surface is ended"], "definition": "The energy of the slab with one adsorbate, less those of the relaxed clean slab and the free adsorbate, so that a negative one means binding. It has no zero-point, thermal or spin–orbit term.", "method": "Plane-wave PAW DFT, with a dipole correction and Gaussian smearing of 0.01 eV, extrapolated to none. r²SCAN+rVV10 relaxed the slabs at a cutoff of 570 eV with the Γ point. rev-vdW-DF2, RPBE-D3, HSE06-D3 and ωB97M-V are self-consistent single points on those structures, at 510 eV (570 for ωB97M-V). D3 is the dftd3 library's, with zero damping for RPBE and Becke–Johnson damping for HSE06. The free adsorbate is in a box, at Γ, relaxed from a conformer that the learned potential OrbMol chose. The DFT code's cutoffs are the middle of a smooth edge, and its single points have its search for lower electronic states. The slab's runs have no spin, and that with the adsorbate was tested for a magnetic state.", "slab": "The slab was cut from the bulk crystal, with 3 trilayers, of which the lowest is held. Its back is bare and relaxed. Its cell has 72 O and 36 Hf, and one adsorbate on one side, which is 0.76 per nm².", "search": "The learned potential PET-MAD with D3 and another learned potential proposed poses from 240 starts and 48 further moves. DFT took a few steps in 10 trials, and went on to relax 2. The search was for the whole molecule, and didn't look for its reactions, whose products may lie much lower. Starts were put in contact, so a barrier may lie between the gas and a structure here.", "known_errors": "Against 25 measured energies of small molecules on bare MgO, TiO₂ and ZnO, r²SCAN+rVV10 passed our check. It missed them by 0.12 eV on average (20% of their mean), always binding too strongly, and changes between like cases by 0.08 eV (23%). The other methods' errors in the energies were 9% in rev-vdW-DF2, 17% in RPBE-D3, 24% in HSE06-D3 and 19% in ωB97M-V. None of those adsorbates had Al, so this case counts as unchecked. In 76 adsorptions of molecules on silicon and, less often, its oxide and nitride, mostly weak ones, the mean differences from our values corrected to CCSD(T) were 8% (0.05 eV) for r²SCAN+rVV10, 10% for rev-vdW-DF2, 12% for ωB97M-V, 15% for RPBE-D3 and 17% for HSE06-D3. In 70 random cases, two searches that were at least as thorough as this one differed by over 0.05 eV in five (by up to 1.2 eV, or about 50%), and in a sixth only one of them found a minimum with the molecule whole. So a lower structure is missed in a few per cent or more. In 25 cases, 1.3 to 2 times the area moved the energy by 0.02 eV on average (1%), and 0.19 at most. In 27 cases on nine crystalline faces, a slab half as thick again moved it by 0.01 eV on average (1%) and 0.08 at most, but on rutile TiO₂(110) the thickness moved it by up to 0.3 eV (12%).", "notes": ["The energies count from a single molecule, but its vapour can be largely dimers or larger clusters, from which it would bind less strongly."], "adsorption_energy_eV": {"r²SCAN+rVV10": -4.24, "rev-vdW-DF2": -3.69, "RPBE-D3": -3.59, "HSE06-D3": -4.42, "ωB97M-V": -4.43}, "agreement": "The 5 functionals agree on the sign. They span 0.84 eV, or 20% of r²SCAN+rVV10's value.", "log10_of_the_desorption_rate_per_s": {"about": "Only an estimate, which takes the binding energy for the barrier. Its prefactor of 1e16 per second is assumed, and could be off by two or three powers of ten. Each 0.1 eV of error in the energy is about another, and r²SCAN+rVV10 mostly binds too strongly, so the true rate is probably higher, and may lie outside the range. A reaction may come first.", "150 °C": {"r²SCAN+rVV10": -34, "range_over_the_functionals": [-37, -27]}, "300 °C": {"r²SCAN+rVV10": -21, "range_over_the_functionals": [-23, -16]}}, "in_r²SCAN+rVV10": {"geometry": {"about": "A bond here is a distance within 0.4 Å of the sum of two covalent radii, or 0.3 Å with H.", "binding": "2 of its N are each bonded to 1 Hf of the surface; its Al is bonded to 1 O of the surface.", "bonds_to_the_surface": {"adsorbate N (which had bonds to 2 C and 1 Al) to surface Hf (which had bonds to 6 O)": {"ang": [2.32, 2.36], "bond_index_ICOBI": [0.45, 0.41]}, "adsorbate Al (which had bonds to 3 N) to surface O (which had bonds to 2 Hf)": {"ang": [1.77], "bond_index_ICOBI": [0.59]}}, "height_of_its_lowest_N_over_the_outermost_O_ang": 1.23, "its_most_changed_bonds_free_and_adsorbed_ang": {"Al–N": [[1.777, 1.952], [1.777, 1.942], [1.777, 1.806]], "C–N": [[1.447, 1.483], [1.447, 1.48], [1.447, 1.478], [1.447, 1.464]]}, "largest_move_in_the_slab_but_for_H_ang": {"O": 0.17}, "shortest_distance_to_its_periodic_images_ang": 5.16}, "parts_of_the_energy_eV": {"straining_the_slab": 1.01, "straining_the_adsorbate": 2.09, "between_its_periodic_images_without_the_slab": -0.01, "joining_the_two_in_those_shapes": -7.33}, "rVV10's_term_within_the_whole_eV": -0.85, "bader_charges_e": {"net_on_the_adsorbate's_atoms": 0.2, "at_its_closest_bonds_before_and_after": {"adsorbate N (which had bonds to 2 C and 1 Al)": [-1.51, -1.4], "surface Hf (which had bonds to 6 O)": [2.69, 2.71], "adsorbate Al (which had bonds to 3 N)": [2.46, 2.52], "surface O (which had bonds to 2 Hf)": [-1.25, -1.48]}}, "dipole_of_the_free_adsorbate_debye": 0.0, "shift_of_the_vacuum_level_on_adsorption_eV": -0.42, "other_relaxed_structures": [{"binding": "2 of its N are each bonded to 1 Hf of the surface; its Al is bonded to 1 O of the surface; 1 of its C is bonded to 1 Hf of the surface.", "closest_bonds": ["adsorbate N (which had bonds to 2 C and 1 Al) to surface Hf (which had bonds to 6 O), 2.36 Å", "adsorbate Al (which had bonds to 3 N) to surface O (which had bonds to 2 Hf), 1.83 Å"], "energy_from_the_same_zero_eV": -3.43}], "structure": {"about": "In Å, from the slab's nearest atom, with z along the outward normal.", "cell_ang": [[11.87, 0.0, 0.0], [-4.945, 11.033, 0.0], [0.0, 0.0, 33.0]], "adsorbate": ["Al -0.85 -0.68 1.40", "C -0.12 -1.06 4.16", "N 0.25 -0.67 2.83", "C 1.53 0.01 2.82", "H -0.16 -0.19 4.85", "H -1.11 -1.52 4.19", "H 0.58 -1.78 4.61", "H 1.81 0.29 1.81", "H 2.33 -0.63 3.22", "H 1.51 0.92 3.45", "C -0.67 -3.46 1.77", "N -1.62 -2.47 1.21", "C -2.90 -2.61 1.94", "H -1.02 -4.48 1.58", "H -0.53 -3.33 2.84", "H 0.32 -3.34 1.31", "H -2.82 -2.26 2.98", "H -3.69 -2.05 1.45", "H -3.21 -3.66 1.96", "C -3.45 0.85 1.77", "N -2.04 0.85 1.37", "C -1.38 1.93 2.13", "H -4.00 0.06 1.24", "H -3.93 1.81 1.55", "H -3.58 0.66 2.84", "H -0.33 2.01 1.84", "H -1.41 1.73 3.21", "H -1.87 2.89 1.94"], "nearest_atoms_of_the_slab": ["O 0.00 0.00 0.00", "Hf -1.63 1.12 -0.89", "Hf -2.14 -2.87 -1.05", "O -2.73 -0.81 -0.70", "O -3.35 -4.48 -0.46", "O -0.91 -4.66 -1.01", "O -2.70 3.00 -0.52", "O 2.92 -0.76 -0.50", "O -0.11 -2.33 -1.28", "O -0.24 2.70 -0.91", "Hf -4.62 -0.42 -1.50", "Hf 0.99 -4.11 -1.51", "O -5.63 3.84 -0.04", "O -5.74 1.37 -1.21", "O -6.28 -3.52 -0.03", "Hf -2.20 -6.31 -0.95", "Hf -4.56 3.05 -1.49", "O 2.87 -4.51 -0.60", "O -4.19 -2.45 -1.93", "O -6.51 -0.95 -0.93", "Hf 1.11 -0.70 -1.57", "Hf -1.48 4.50 -1.21", "O -3.39 1.18 -2.17", "Hf 4.12 0.79 -1.19", "O 3.51 2.83 -0.58"]}}, "orbital_levels_from_the_vacuum_eV": {"about": "A thin slab's edges differ from a thick crystal's, and may be those of either face. An empty level within 1.2 eV of the vacuum is left out.", "r²SCAN+rVV10": {"clean_slab_over_the_whole_zone": {"highest_filled": -6.84, "lowest_empty": -2.36}, "free_adsorbate": {"highest_filled": -4.85}, "clean_slab_on_the_mesh": {"highest_filled": -6.86, "lowest_empty": -2.3}, "with_the_adsorbate_on_the_mesh": {"highest_filled": -4.5, "lowest_empty": -1.91, "shares_of_those_on_the_adsorbate": [0.99, 0.01]}}, "HSE06": {"clean_slab_over_the_whole_zone": {"highest_filled": -7.52, "lowest_empty": -1.91}, "free_adsorbate": {"highest_filled": -5.53}, "with_the_adsorbate_on_the_mesh": {"highest_filled": -5.15, "lowest_empty": -1.48, "shares_of_those_on_the_adsorbate": [0.99, 0.1]}}}, "runs_below": "They are those on the slab with its adsorbate, and any that ran out of memory. The references' had like inputs, and are left out with their warnings. The first steps were stopped after six on purpose, which the DFT code can call a failure.", "run_times": ["run in the DFT code that needed more memory, 4 runs: 45 to 839 s each on 8 vCPUs (AMD EPYC, Intel Xeon).", "relaxations with a learned potential, and not DFT (136 atoms): 47 s on one shared H100.", "search for poses with the learned potential PET-MAD-S 1.6.0 and D3 (136 atoms): 2,245 s on 16 vCPUs (AMD EPYC).", "r²SCAN+rVV10 first steps from several poses in the DFT code, 3 runs (136 atoms): 740 to 936 s each on 8 vCPUs (AMD EPYC, Intel Xeon).", "r²SCAN+rVV10 relaxation, 2 runs (136 atoms): 85 to 404 s each on 8 vCPUs (AMD EPYC, Intel Xeon).", "r²SCAN+rVV10 single point, 2 runs (136 atoms): 417 to 513 s each on 16 vCPUs (AMD EPYC, Intel Xeon).", "rev-vdW-DF2 and RPBE single points (136 atoms): 196 s on 8 vCPUs (Intel Xeon).", "HSE06 single point (136 atoms): 1,675 s on 8 vCPUs (Intel Xeon).", "ωB97M-V single point (136 atoms): 1,704 s on 16 vCPUs (AMD EPYC)."]}